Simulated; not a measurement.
{"formula": "RbNaCeO3", "space_group": "P2_1/m", "property": "refractive index and optical absorption", "method": {"name": "r²SCAN by independent particles, moved to HSE06's gap, without excitons, local fields, phonons or spin–orbit coupling", "program": "dft", "known_error": "In our tests on 54 crystals with direct gaps over 1.2 eV, it missed the refractive index measured below the gap by 3% on average, while Abbe numbers were about a quarter too high, and absorption near the edge was often only half the measured."}, "notes": ["r²SCAN misplaces the f levels of Ce, so the transitions from or to them are unreliable.", "The onsets share the error of HSE06's gap. In our three tests on gaps that end in an empty f level, HSE06 without spin–orbit coupling lay 0 to 1.1 eV above the measured optical gap.", "Coordinates of k are in the reciprocal axes of the conventional cell.", "The remaining notes are on the crystal's structure and ground state.", "The gap in r²SCAN is typically 20 to 30% too narrow, by our tests."], "caution": "Some of these results are doubtful; see the notes after them.", "structure": {"cell": {"a": 6.825, "b": 3.641, "c": 9.13, "beta": 103.34}, "sites": [["Rb", "2e", 0.1138, 0.25, 0.1762], ["Na", "2e", 0.821, 0.25, 0.4659], ["Ce", "2e", 0.385, 0.25, 0.8268], ["O", "2e", 0.0968, 0.25, 0.674], ["O", "2e", 0.5238, 0.25, 0.2833], ["O", "2e", 0.6811, 0.25, 0.0187]], "relaxed_in": "r²SCAN", "starting_structure": "a calculated one from the Alexandria database"}, "values": {"refractive_index_at_long_wavelengths": 1.81, "electronic_permittivity": 3.27, "refractive_index_at_589_nm": 1.85, "refractive_index_at_589_nm_by_polarisation": {"at 38° from c": 1.75, "at 52° from a": 1.89, "along b": 1.91}, "birefringence_at_long_wavelengths": 0.136, "birefringence_at_589_nm": 0.155, "abbe_number": 25, "onset_of_direct_absorption_at_1_per_μm_eV": 4.37, "onset_above_band_gap_eV": 0.21, "onset_of_direct_absorption_at_10_per_μm_eV": 4.63, "direct_absorption_at_589_nm_per_μm": 0, "efficiency_of_an_ideal_solar_cell_0.5_μm_thick_by_direct_absorption_percent": 0.0}, "ground_state": {"method": "r²SCAN", "program": "dft", "energy_above_hull_meV_per_atom": 63, "magnetic_order": "none"}, "notes_on_the_results": {"notes": ["Every transition is moved up by 1.68 eV, which makes the least direct gap 4.20 eV, as in HSE06. The band gap in HSE06 is 4.16 eV, and without phonons nothing is absorbed between the two.", "The transition across r²SCAN's least direct gap, at a point near k = (0, 0.12, 0.5), is forbidden or nearly so: its Kane energy 2|p|²/m is under 0.01 eV. No transition at that point up to 3.0 eV higher has a mean Kane energy of 1 eV.", "Some polarisation reaches 1 per μm at 4.35 eV, and at 4.45 eV all of them do, a spread of 0.10 eV. The first polarisation lies along b and the last at 29° from c, 90° apart.", "Up to 11 eV, the mean ε₂, smoothed by 0.1 eV, has peaks of 2.7 at 5.1 eV, 2.7 at 6.1 eV and 3.3 at 10.7 eV.", "Spin–orbit coupling, which is left out, narrows the band gap by 0.09 eV, and may move the onsets by as much."]}, "run_times": {"this_property": ["HSE06 single point with band energies (12 atoms, 50 k-points, bands at 8 k-points): 3.5 min on 16 vCPUs (Intel Xeon).", "r²SCAN single point with independent-particle optics (12 atoms, 84 k-points, 42-point k-mesh for the optics, 116 bands, k·p interpolation between the k-points): 54 s on 4 vCPUs (Intel Xeon).", "r²SCAN single point with independent-particle optics (12 atoms, 84 k-points, 1 k-point for the optics, 46 empty bands): 25 s on 4 vCPUs (Intel Xeon).", "Together these used 62 vCPU-minutes."]}}